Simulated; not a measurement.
{"series": "On GaN(0001), with three F for every four top Ga atoms, one Ga atom takes one Cl after another", "what_changes": "their number", "about": "These values are gathered from the members' own records, and the series may have further members that aren't given here. A pair of members is compared in the methods that have both. The methods disagree on it if two put it in opposite orders, each by more than any stated margin, and it's otherwise too close to tell if one is within that margin. Signs are counted likewise. A percentage is null where the mean size is within the margin. Agreement between methods doesn't show that they're right.", "quantities": [{"quantity": "the energy to take up the last ligand from its acid, in eV", "methods_and_checks": ["A model of a step in thermal atomic layer etching. Materials and reagents are varied systematically, so this pair needn't be a known or workable etch. Each value is the energy of its equation's right side less the left, so a large positive one is a very unfavourable step. What isn't in square brackets is a gas. Each gas is the one written molecule, though some would condense or form dimers, as those of Al and Ga do strongly. Plane-wave PAW DFT, with no zero-point terms. Learned potentials proposed the structures, r²SCAN+rVV10 converged them, and any other method is a single point on those. RPBE has no dispersion term, so can put a state that dispersion binds, as it does a large adsorbed molecule, far too high. This sort missed our check against the temperatures at which chlorosilanes and TiCl₄ begin to etch fluoride powders, which tests only an order. Over 17 cases, the energy of an atom's whole removal from one flat face in r²SCAN+rVV10 put 28 of 38 like pairs (74%) in the measured order, where the mark was 75% and chance gives 50%. Those cases rest on seven slabs, and no other ligand or sort of surface was tested. With two or more ligands on the atom, one search alone can miss a far lower form. "], "members": [{"member": "1", "note": "[surface] + HCl → [Ga with 1 Cl] + HF. With 1 Cl, a ligand is mainly bonded to a neighbouring Ga atom. Its own record lists a doubt.", "r²SCAN+rVV10": -0.45, "HSE06-D3(BJ)": -0.64, "rev-vdW-DF2": -0.47, "RPBE": -0.31, "ωB97M-V": -0.47}, {"member": "2", "note": "[Ga with 1 Cl] + HCl → [Ga with 2 Cl] + HF. With 1 Cl, a ligand is mainly bonded to a neighbouring Ga atom. With 2 Cl, a ligand is mainly bonded to a neighbouring Ga atom. Its own record lists a doubt.", "r²SCAN+rVV10": -0.37, "HSE06-D3(BJ)": -0.55, "rev-vdW-DF2": -0.38, "RPBE": -0.19, "ωB97M-V": -0.41}, {"member": "3", "note": "[Ga with 2 Cl] + HCl → [Ga with 3 Cl] + HF. With 2 Cl, a ligand is mainly bonded to a neighbouring Ga atom. With 3 Cl, a ligand is mainly bonded to a neighbouring Ga atom. Its own record lists a doubt.", "r²SCAN+rVV10": -0.32, "HSE06-D3(BJ)": -0.53, "rev-vdW-DF2": -0.35, "RPBE": -0.18, "ωB97M-V": -0.36}], "agreement": {"margin": 0.03, "all methods but RPBE": {"on_each_member's_sign": {"agree": 3, "disagree": 0}, "on_each_pair's_order": {"agree": 2, "disagree": 0, "too_close_to_tell": 1}}, "all methods": {"on_each_member's_sign": {"agree": 3, "disagree": 0}, "on_each_pair's_order": {"agree": 2, "disagree": 0, "too_close_to_tell": 1}}, "HSE06-D3(BJ) against r²SCAN+rVV10": {"on_each_member's_sign": {"agree": 3, "disagree": 0}, "on_each_pair's_order": {"agree": 2, "disagree": 0, "too_close_to_tell": 1}, "mean_difference": -0.193, "mean_absolute_difference_as_percent_of_the_mean_size": 50.9, "mean_absolute_difference_in_changes_between_members_as_percent_of_their_mean_size": 23.1}, "rev-vdW-DF2 against r²SCAN+rVV10": {"on_each_member's_sign": {"agree": 3, "disagree": 0}, "on_each_pair's_order": {"agree": 2, "disagree": 0, "too_close_to_tell": 1}, "mean_difference": -0.02, "mean_absolute_difference_as_percent_of_the_mean_size": 5.3, "mean_absolute_difference_in_changes_between_members_as_percent_of_their_mean_size": 15.4}, "ωB97M-V against r²SCAN+rVV10": {"on_each_member's_sign": {"agree": 3, "disagree": 0}, "on_each_pair's_order": {"agree": 3, "disagree": 0}, "mean_difference": -0.0333, "mean_absolute_difference_as_percent_of_the_mean_size": 8.8, "mean_absolute_difference_in_changes_between_members_as_percent_of_their_mean_size": 15.4}, "RPBE against r²SCAN+rVV10": {"on_each_member's_sign": {"agree": 3, "disagree": 0}, "on_each_pair's_order": {"agree": 2, "disagree": 0, "too_close_to_tell": 1}, "mean_difference": 0.153, "mean_absolute_difference_as_percent_of_the_mean_size": 40.4, "mean_absolute_difference_in_changes_between_members_as_percent_of_their_mean_size": 30.8}}}, {"quantity": "the energy to take up the last ligand from another reagent, in eV", "methods_and_checks": ["A model of a step in thermal atomic layer etching. Materials and reagents are varied systematically, so this pair needn't be a known or workable etch. Each value is the energy of its equation's right side less the left, so a large positive one is a very unfavourable step. What isn't in square brackets is a gas. Each gas is the one written molecule, though some would condense or form dimers, as those of Al and Ga do strongly. Plane-wave PAW DFT, with no zero-point terms. Learned potentials proposed the structures, r²SCAN+rVV10 converged them, and any other method is a single point on those. RPBE has no dispersion term, so can put a state that dispersion binds, as it does a large adsorbed molecule, far too high. This sort missed our check against the temperatures at which chlorosilanes and TiCl₄ begin to etch fluoride powders, which tests only an order. Over 17 cases, the energy of an atom's whole removal from one flat face in r²SCAN+rVV10 put 28 of 38 like pairs (74%) in the measured order, where the mark was 75% and chance gives 50%. Those cases rest on seven slabs, and no other ligand or sort of surface was tested. With two or more ligands on the atom, one search alone can miss a far lower form. "], "members": [{"member": "1", "note": "[surface] + SiCl₄ → [Ga with 1 Cl] + SiFCl₃. With 1 Cl, a ligand is mainly bonded to a neighbouring Ga atom. Its own record lists a doubt.", "r²SCAN+rVV10": -0.99, "HSE06-D3(BJ)": -1.08, "rev-vdW-DF2": -0.95, "RPBE": -0.77, "ωB97M-V": -0.99}, {"member": "2", "note": "[Ga with 1 Cl] + SiCl₄ → [Ga with 2 Cl] + SiFCl₃. With 1 Cl, a ligand is mainly bonded to a neighbouring Ga atom. With 2 Cl, a ligand is mainly bonded to a neighbouring Ga atom. Its own record lists a doubt.", "r²SCAN+rVV10": -0.92, "HSE06-D3(BJ)": -0.99, "rev-vdW-DF2": -0.86, "RPBE": -0.65, "ωB97M-V": -0.93}, {"member": "3", "note": "[Ga with 2 Cl] + SiCl₄ → [Ga with 3 Cl] + SiFCl₃. With 2 Cl, a ligand is mainly bonded to a neighbouring Ga atom. With 3 Cl, a ligand is mainly bonded to a neighbouring Ga atom. Its own record lists a doubt.", "r²SCAN+rVV10": -0.86, "HSE06-D3(BJ)": -0.96, "rev-vdW-DF2": -0.83, "RPBE": -0.64, "ωB97M-V": -0.88}], "agreement": {"margin": 0.03, "all methods but RPBE": {"on_each_member's_sign": {"agree": 3, "disagree": 0}, "on_each_pair's_order": {"agree": 2, "disagree": 0, "too_close_to_tell": 1}}, "all methods": {"on_each_member's_sign": {"agree": 3, "disagree": 0}, "on_each_pair's_order": {"agree": 2, "disagree": 0, "too_close_to_tell": 1}}, "HSE06-D3(BJ) against r²SCAN+rVV10": {"on_each_member's_sign": {"agree": 3, "disagree": 0}, "on_each_pair's_order": {"agree": 2, "disagree": 0, "too_close_to_tell": 1}, "mean_difference": -0.0867, "mean_absolute_difference_as_percent_of_the_mean_size": 9.4, "mean_absolute_difference_in_changes_between_members_as_percent_of_their_mean_size": 23.1}, "rev-vdW-DF2 against r²SCAN+rVV10": {"on_each_member's_sign": {"agree": 3, "disagree": 0}, "on_each_pair's_order": {"agree": 2, "disagree": 0, "too_close_to_tell": 1}, "mean_difference": 0.0433, "mean_absolute_difference_as_percent_of_the_mean_size": 4.7, "mean_absolute_difference_in_changes_between_members_as_percent_of_their_mean_size": 23.1}, "ωB97M-V against r²SCAN+rVV10": {"on_each_member's_sign": {"agree": 3, "disagree": 0}, "on_each_pair's_order": {"agree": 3, "disagree": 0}, "mean_difference": -0.01, "mean_absolute_difference_as_percent_of_the_mean_size": 1.1, "mean_absolute_difference_in_changes_between_members_as_percent_of_their_mean_size": 15.4}, "RPBE against r²SCAN+rVV10": {"on_each_member's_sign": {"agree": 3, "disagree": 0}, "on_each_pair's_order": {"agree": 2, "disagree": 0, "too_close_to_tell": 1}, "mean_difference": 0.237, "mean_absolute_difference_as_percent_of_the_mean_size": 25.6, "mean_absolute_difference_in_changes_between_members_as_percent_of_their_mean_size": 38.5}}}]}